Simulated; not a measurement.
{"formula": "Sc3Zr3MnAs2", "space_group": "P-62m", "property": "optical response and colour of a metal", "method": {"name": "r²SCAN", "program": "dft", "known_error": "In our tests on 21 metals, its reflectance near 633 nm missed the measured one by 4 percentage points in the median, but by 19 to 28 in copper, TiN and AuAl₂, and in an earlier test by 38 in VN."}, "notes": ["The spectrum is that of independent particles, without local fields or spin–orbit coupling. The free electrons' damping isn't calculated, but taken as 0.1 eV. The transitions between bands are smeared by 0.1 eV, and their lifetimes, which would smooth peaks and dips, are left out.", "A reflectance is a flat surface's at normal incidence, and the colour is that of its mirror reflection in daylight. They and ε are means over polarisations. The film is free-standing and has that mean ε, and the sunlight is AM1.5G. The sphere is far smaller than the wavelength, and a value for a range is a mean over photon energy.", "These are the figures of the magnetic order that is given, and can change much with that order. The plasma energy and colour can be far off if the moments are false.", "The lowest plasmon is taken as the first energy at which ε₁ rises through zero with an ε₂ under 2, or under 5 if that zero is sharp. The strongest peak of energy loss can lie far higher. Over 8 eV ε₁ often grazes zero, so the plasmon can be many eV wide, and another zero could have counted. Its energy hasn't been tested against measurement.", "The remaining notes are on the crystal's structure and ground state.", "r²SCAN can give a metal moments that are too large, or that the real one lacks, and can choose the wrong order."], "values": {"unscreened_plasma_energy_of_free_electrons_eV": 1.98, "least_unscreened_plasma_energy_over_polarisations_eV": 1.41, "polarisation_of_plasmon_and_onset": "along c", "lowest_plasmon_eV": 16.64, "interband_onset_eV": null, "reflectance_percent": {"450 nm": 45, "550 nm": 50, "633 nm": 51, "650 nm": 52}, "permittivity_at_633_nm": {"ε1": 1.2, "ε2": 18}, "interband_ε2": {"0.5 eV": 46, "0.75 eV": 49, "1 eV": 39, "1.25 eV": 28, "1.5 eV": 24, "2 eV": 18, "3 eV": 12, "5 eV": 10}, "colour_CIELAB": {"L*": 76, "a*": -1, "b*": 5, "C*": 5}, "sunlight_absorbed_by_an_opaque_piece_percent": 46, "daylight_through_a_10_nm_film_percent": 26, "width_of_hyperbolic_range_eV": 0.0, "absorption_of_a_small_sphere_in_water_um2_per_um3": {"400 to 700 nm": 16, "700 to 1350 nm": 5.2}, "mean_interband_ε2_from_800_to_2500_nm": 38}, "structure": {"cell": {"a": 7.375, "c": 3.773}, "sites": [["Sc", "3f", 0.2513, 0, 0], ["Zr", "3g", 0.5935, 0, 0.5], ["Mn", "1b", 0, 0, 0.5], ["As", "2c", "1/3", "2/3", 0]], "relaxed_in": "r²SCAN", "starting_structure": "a calculated one from the Open Quantum Materials Database"}, "ground_state": {"method": "r²SCAN", "program": "dft", "energy_above_hull_meV_per_atom": 74, "magnetic_order": "ferromagnetic"}, "notes_on_the_results": {"notes": ["The free electrons' plasma energy is 1.98 eV (1.4 across c and 2.8 along c). The plasmon is given for light polarised along c, where the crystal conducts best. That polarisation's ε₁ first rises through zero at 0.38 eV, but with an ε₂ of 48 that is too damped to count as a plasmon. The lowest zero that is sharp, or has little loss, is the plasmon at 16.64 eV.", "Up to 8 eV, the mean ε₂ of the transitions between bands has a local peak of 53 at 0.8 eV. For light polarised along c, the ε₂ of the transitions between bands is already over 1 at 0.3 eV, the lowest energy that is looked at, so no onset is given. A clear window, in which it stays under 1 just above the plasmon, is looked for only where the plasmon lies under 5 eV.", "At 633 nm, depending on the polarisation, it reflects 52% across c and 49% along c, a contrast of 3 points.", "The absorption of a small sphere of it in water has no strong, clear peak between 0.5 and 5 eV, but rises to 50 μm² per μm³ by 5 eV. The sphere's plasmon needs ε₁ near −3.5 and a small ε₂.", "From 4.08 eV to 4.55 eV, ε₁ is negative for one polarisation and positive for another, and that is the widest of several such stretches. But to count as hyperbolic it has to be larger in size than ε₂ in both, and no such range is 0.05 eV wide. Within that stretch it comes nearest at 4.37 eV, where ε is −0.69 + 9.8i across c and 0.69 + 9.9i along c."]}, "run_times": {"this_property": ["r²SCAN single point with independent-particle optics (9 atoms, 624 k-points, 146 bands, k·p interpolation between the k-points, spin-polarised): 9.9 min on 4 vCPUs (Intel Xeon)."]}}